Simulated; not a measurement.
{"formula": "Ag5BiSe4", "space_group": "Immm", "property": "Seebeck coefficient against doping and temperature", "of": {"carriers": "electrons"}, "method": {"name": "Boltzmann equation at a constant relaxation time, on HSE06's bands with spin–orbit coupling, as our own script fitted them to its levels and r²SCAN's", "program": "The DFT code and BoltzTraP2 26.3.1", "known_error": "In our tests on five undoped semimetals at 300 K, it had the wrong sign in two, and missed the measured coefficients by 8 to 79 μV/K, while it gave another, Fe₂VAl, a false gap of about 1 eV. In our tests on 16 doped crystals with gaps under 1 eV in r²SCAN, it missed 66 measured coefficients by 20 μV/K in the median, and nine in ten by under 70."}, "notes": ["BoltzTraP2 interpolated the bands from 688 k-points that symmetry leaves distinct, and misses further points near the edges by about 1 meV.", "Each mass is that of one parabolic band with as many electrons and the same conductivity or Seebeck coefficient. Those are of the electrons alone, and count the undoped crystal's own among them.", "While one sign of carrier conducts, the coefficient depends on how the relaxation time changes with energy, and not on its length. The second set of values has scattering in proportion to the density of states, which in doped crystals missed measurements by more, nearly always falling short, and sometimes had the wrong sign.", "Doping only moves the Fermi level in the static crystal's bands, which is crude at 10²¹ per cm³. Phonon drag and polarons are left out, and whether the crystal can be so doped or so heated isn't calculated.", "The remaining notes are on the crystal's structure and ground state.", "The ground state's two gaps alone don't show whether spin–orbit coupling has inverted the bands.", "r²SCAN puts Cu's and Ag's filled d levels too high, so such a compound's gap is typically 0.6 to 1.1 eV too narrow, and can close.", "With spin–orbit coupling a gap in r²SCAN is usually too narrow, unless the bands are inverted, so it needn't be nearer the real one than the gap without."], "caution": "Some of these results are doubtful; see the notes after them.", "structure": {"cell": {"a": 4.201, "b": 7.877, "c": 14.609}, "sites": [["Ag", "2a", 0, 0, 0], ["Ag", "8l", 0, 0.2338, 0.3161], ["Bi", "2d", 0.5, 0, 0.5], ["Se", "4h", 0, 0.2701, 0.5], ["Se", "4j", 0.5, 0, 0.2974]], "relaxed_in": "r²SCAN", "starting_structure": "a calculated one from the Alexandria database"}, "values": {"net_doping_per_cm3": [1e+18, 1e+19, 1e+20, 1e+21], "seebeck_coefficient_microvolt_per_K": {"300 K": [-467, -269, -84, -40], "600 K": [-87, -310, -153, -67], "900 K": [8, -107, -203, -86]}, "seebeck_coefficient_with_scattering_by_density_of_states_microvolt_per_K": {"300 K": [-457, -260, -73, -5], "600 K": [-290, -302, -112, 0], "900 K": [-155, -203, -142, -10]}, "seebeck_coefficient_by_axis_microvolt_per_K": {"a": {"300 K": [-468, -270, -85, -32], "600 K": [-98, -311, -151, -54], "900 K": [6, -108, -195, -72]}, "b": {"300 K": [-464, -267, -80, -52], "600 K": [-65, -304, -150, -85], "900 K": [19, -98, -208, -107]}, "c": {"300 K": [-494, -311, -276, -54], "600 K": [-70, -566, -404, -84], "900 K": [-137, -287, -368, -103]}}, "conductivity_over_relaxation_time_1e18_per_ohm_m_s": {"300 K": [0.092, 0.91, 8.7, 61], "600 K": [0.3, 0.9, 8.2, 58], "900 K": [1.8, 1.9, 7.6, 53]}, "conductivity_over_relaxation_time_by_axis_1e18_per_ohm_m_s": {"a": {"300 K": [0.18, 1.8, 18, 110], "600 K": [0.6, 1.8, 17, 100], "900 K": [3.4, 3.8, 15, 93]}, "b": {"300 K": [0.091, 0.91, 8.4, 60], "600 K": [0.31, 0.88, 7.8, 59], "900 K": [1.7, 1.9, 7.3, 57]}, "c": {"300 K": [0.00029, 0.0028, 0.036, 14], "600 K": [0.0059, 0.015, 0.24, 12], "900 K": [0.079, 0.092, 0.53, 10]}}, "undoped_seebeck_coefficient_microvolt_per_K": {"300 K": 61, "600 K": 37, "900 K": 22}, "undoped_seebeck_coefficient_with_scattering_by_density_of_states_microvolt_per_K": {"300 K": -353, "600 K": -228, "900 K": -148}, "undoped_seebeck_coefficient_by_axis_microvolt_per_K": {"a": {"300 K": 22, "600 K": 25, "900 K": 20}, "b": {"300 K": 125, "600 K": 59, "900 K": 34}, "c": {"300 K": 702, "600 K": 107, "900 K": -117}}, "undoped_conductivity_over_relaxation_time_1e18_per_ohm_m_s": {"300 K": 0.0022, "600 K": 0.29, "900 K": 1.8}, "undoped_conductivity_over_relaxation_time_by_axis_1e18_per_ohm_m_s": {"a": {"300 K": 0.0042, "600 K": 0.57, "900 K": 3.4}, "b": {"300 K": 0.0024, "600 K": 0.3, "900 K": 1.7}, "c": {"300 K": 2.3e-05, "600 K": 0.006, "900 K": 0.079}}, "undoped_carriers_of_each_sign_per_cm3": {"300 K": 1.2e+16, "600 K": 1.7e+18, "900 K": 1.2e+19}, "fermi_level_above_the_conduction_band_bottom_eV": {"300 K": [-0.09, -0.02, 0.08, 0.36], "600 K": [-0.17, -0.09, 0.06, 0.35], "900 K": [-0.17, -0.14, 0.02, 0.33]}, "conductivity_mass_in_electron_masses": {"300 K": [0.31, 0.31, 0.32, 0.46], "600 K": [0.33, 0.33, 0.34, 0.49], "900 K": [0.36, 0.36, 0.38, 0.53]}, "seebeck_mass_in_electron_masses": {"300 K": [0.81, 0.79, 0.63, 1.4], "600 K": [0.7, 0.7, 0.68, 1.1], "900 K": [0.74, 0.75, 0.77, 1.0]}, "highest_power_factor_over_relaxation_time_1e10_W_per_m_K2_s": {"300 K": 11, "600 K": 28, "900 K": 45}, "doping_at_that_power_factor_per_cm3": {"300 K": 8e+20, "600 K": 7e+20, "900 K": 6e+20}, "seebeck_coefficient_at_that_power_factor_microvolt_per_K": {"300 K": -47, "600 K": -80, "900 K": -113}, "with_a_coefficient_of_at_least_100_microvolt_per_K": {"highest_power_factor_over_relaxation_time_1e10_W_per_m_K2_s": {"300 K": 8.4, "600 K": 22}, "doping_at_that_power_factor_per_cm3": {"300 K": 3e+19, "600 K": 3e+20}, "seebeck_coefficient_at_that_power_factor_microvolt_per_K": {"300 K": -168, "600 K": -101}}, "gap_of_these_bands_eV": 0.43}, "ground_state": {"method": "r²SCAN", "program": "dft", "energy_above_hull_meV_per_atom": 65, "magnetic_order": "none"}, "notes_on_the_results": {"notes": ["The bands are r²SCAN's, corrected by a fit to HSE06's own levels at 48 k-points. Near the edges the fit misses a point that is left out of it by about 6 meV, on average.", "The bands have a gap of 0.43 eV, against a gap of 0.09 eV in r²SCAN with spin–orbit coupling. HSE06 was made self-consistent on a thin k-mesh, which can widen a narrow gap by about 0.05 eV.", "Within 0.3 eV of their bottom, the conduction bands have minima at the zone-boundary point k = (0, 0.5, 0.5) (one valley), at a point near k = (0, 0, 0.38) (2 valleys, 0.19 eV higher), at a point near k = (0.2, 0, 0.55) (4 valleys, 0.24 eV higher) and at the zone-boundary point k = (0.5, 0.5, 0.5) (2 valleys, 0.29 eV higher). Here k is in the reciprocal axes of the conventional cell. Valleys with a barrier of under 15 meV between them count as one.", "The undoped crystal's own electrons and holes change the coefficient by 10 μV/K or more up to 10¹⁹ per cm³ at 600 K and up to 10¹⁹ at 900 K, and the second set's often at heavier doping and lower temperature too. Those values, of which some even have their sign reversed, hang on the gap, and on giving electrons and holes the same relaxation time.", "The undoped values hang on the gap, and the coefficient above all on the assumption that electrons and holes have the same relaxation time. At 300, 600 and 900 K the two sets disagree even in its sign, so the bands alone don't settle it. At 300 K they hold only for a perfect crystal, since a real one's defects can outnumber so few carriers.", "The values without an axis are for grains of all orientations side by side. It can conduct under 5% as well along c as it does at best, so the coefficient there is of little use, and a few carriers of the other sign can set it.", "The highest power factor is sought among the dopings of 10¹⁷ to 10²¹ per cm³ that give the coefficient the carriers' own sign, and leave the Fermi level within 0.5 eV of the gap. At 300 and 600 K its coefficient is under 100 μV/K in size, so the carriers' own conduction of heat would leave a poor thermoelectric."]}, "run_times": {"this_property": ["r²SCAN+SOC single point with band energies, 13 runs (10 atoms, 80 k-points): from 31 s (bands at 6 k-points) to 3.5 min (bands at 84 k-points) on 16 vCPUs (AMD EPYC), summing to 28 min.", "Gaussian-process model of a hybrid's correction to the bands, 4 runs: 2 s each on 4 vCPUs (AMD EPYC), summing to 8 s.", "HSE06+SOC single point with band energies, 4 runs (10 atoms, 16 k-points, light settings): from 5.2 min to 12 min (both of those: bands at 9 k-points) on 16 vCPUs (AMD EPYC), summing to 32 min.", "BoltzTraP2, band interpolation and Boltzmann transport (10 atoms, 7 bands, 688 irreducible k-points): 17 s on 4 vCPUs (AMD EPYC).", "BoltzTraP2, band interpolation and search for valleys (10 atoms, 7 bands, 688 irreducible k-points): 14 s on 4 vCPUs (AMD EPYC).", "Together these used 16 vCPU-hours."]}}